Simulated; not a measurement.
{"formula": "PbSn(AsO4)2", "space_group": "C2/m", "property": "electric field gradients and quadrupole couplings", "method": {"name": "r²SCAN", "program": "dft", "known_error": "In our tests on 74 crystals, 83 quadrupole couplings of various elements lay typically 10% from the measured ones, and within 25% four times in five, though small ones can be far off."}, "notes": ["The gradients are for atoms at rest. Vzz is the tensor's principal value of largest size. A coupling is the size of eQVzz/h, for the isotope's tabulated quadrupole moment Q (Stone, IAEA, INDC(NDS)-0833, 2021). A site's number counts its element's sites in the structure's order.", "Spin–orbit coupling is left out, which can move the gradients at and beside Pb and Sn. In our tests it moved some heavy elements' by next to nothing, and Bi's in Bi₂Se₃ by over half.", "We haven't compared a gradient at Pb with measurement, so the known error doesn't cover it.", "The remaining notes are on the crystal's structure and ground state.", "The gap in r²SCAN is typically 20 to 30% too narrow, by our tests.", "With spin–orbit coupling a gap in r²SCAN is usually too narrow, so it needn't be nearer the real one than the gap without."], "structure": {"cell": {"a": 8.224, "b": 5.535, "c": 7.641, "beta": 93.08}, "sites": [["Pb", "2a", 0, 0, 0], ["Sn", "2c", 0, 0, 0.5], ["As", "4i", 0.3691, 0, 0.7176], ["O", "4i", 0.244, 0, 0.5359], ["O", "4i", 0.2976, 0, 0.9158], ["O", "8j", 0.0109, 0.2487, 0.2985]], "relaxed_in": "r²SCAN", "starting_structure": "a calculated one, made by putting other elements into a structure from the Materials Project or the Crystallography Open Database and relaxing it with the learned potential PET-OMat"}, "values": {"sites": {"Pb": {"Vzz_1e21_V_per_m2": -19.0, "asymmetry": 0.48}, "Sn": {"Vzz_1e21_V_per_m2": -6.13, "asymmetry": 0.09}, "As": {"Vzz_1e21_V_per_m2": -7.88, "asymmetry": 0.07, "Vzz_axis": "towards a neighbouring O", "isotope": "75As", "quadrupole_coupling_size_MHz": 59.3, "highest_NQR_line_MHz": 29.7}, "O1": {"Vzz_1e21_V_per_m2": 14.4, "asymmetry": 0.57, "isotope": "17O", "quadrupole_coupling_size_MHz": 8.91, "highest_NQR_line_MHz": 2.53}, "O2": {"Vzz_1e21_V_per_m2": 13.9, "asymmetry": 0.2, "isotope": "17O", "quadrupole_coupling_size_MHz": 8.61, "highest_NQR_line_MHz": 2.56}, "O3": {"Vzz_1e21_V_per_m2": 12.4, "asymmetry": 0.53, "isotope": "17O", "quadrupole_coupling_size_MHz": 7.71, "highest_NQR_line_MHz": 2.2}}}, "ground_state": {"method": "r²SCAN", "program": "dft", "energy_above_hull_meV_per_atom": 9, "magnetic_order": "none"}, "notes_on_the_results": {"notes": ["By Löwdin's projections, As's p orbital along the axis of Vzz holds 0.65 electrons, and the two across it 0.66 each on average. These counts move charge from anions to cations, so they compare only between sites with like neighbours, and to about 0.03 electron. In our tests an imbalance of under 0.2 electron followed the gradient poorly."]}, "run_times": {"this_property": ["r²SCAN single point with electric field gradients (12 atoms, 240 k-points): 18 s on 4 vCPUs (Intel Xeon).", "r²SCAN single point (12 atoms, 240 k-points): 26 s on 4 vCPUs (Intel Xeon).", "Together these used 2.9 vCPU-minutes."]}}